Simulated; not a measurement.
{"formula": "Cu2GeS3", "space_group": "Cc", "property": "piezoelectric response", "method": {"name": "r²SCAN, from the Berry phases and stresses of strained cells, the Born charges and the vibrations at Γ, at 0 K", "program": "dft", "known_error": "In our tests of r²SCAN on three crystals like wurtzite, d₃₃ was 2 to 20% from the measured one, and a soft crystal's coefficients, or those whose electrons' and atoms' parts largely cancel, can be much further off."}, "notes": ["The coefficients are the independent ones of one domain, in Voigt's notation, with x along a and y in the plane of a and b. e is for a held strain, and d for a free crystal.", "The remaining notes are on the crystal's structure and ground state.", "r²SCAN puts Cu's and Ag's filled d levels too high, so such a compound's gap is typically 0.6 to 1.1 eV too narrow, and can close."], "caution": "Some of these results are doubtful; see the notes after them.", "values": {"largest_longitudinal_e_C_per_m2": 0.24, "largest_longitudinal_d_pC_per_N": 2.0, "largest_shear_d_pC_per_N": 2.5, "size_of_hydrostatic_d_pC_per_N": 1.4, "largest_longitudinal_g_mV_m_per_N": 14.1, "largest_thickness_coupling_k2_percent": 0.3, "largest_shear_thickness_coupling_k2_percent": 0.2, "largest_clamped_film_e31f_C_per_m2": 0.09, "largest_harvesting_figure_GPa": 0.1, "e_C_per_m2": {"e11": 0.13, "e12": -0.02, "e13": -0.02, "e15": 0.02, "e24": 0.0, "e26": -0.03, "e31": 0.07, "e32": 0.01, "e33": 0.24, "e35": -0.02}, "d_pC_per_N": {"d11": 1.2, "d12": -0.5, "d13": -0.4, "d15": -0.2, "d24": -0.2, "d26": -0.7, "d31": 0.3, "d32": -0.8, "d33": 1.8, "d35": -1.2}, "elastic_constants_GPa": {"C11": 145, "C12": 56.9, "C13": 48.0, "C22": 146, "C23": 48.7, "C33": 143, "C44": 30.6, "C55": 31.4, "C66": 42.4, "C15": 13.4, "C25": -13.4, "C35": 0.8, "C46": -12.2}}, "structure": {"cell": {"a": 6.423, "b": 11.212, "c": 6.443, "beta": 109.04}, "sites": [["Cu", "4a", 0, 0.0847, 0], ["Cu", "4a", 0.0039, 0.2523, 0.4994], ["Ge", "4a", 0.0199, 0.4125, 0.0187], ["S", "4a", 0.3793, 0.0823, 0.1329], ["S", "4a", 0.3806, 0.2471, 0.626], ["S", "4a", 0.3839, 0.4155, 0.1242]], "relaxed_in": "r²SCAN", "starting_structure": "a calculated one from the Materials Project"}, "ground_state": {"method": "r²SCAN", "program": "dft", "energy_above_hull_meV_per_atom": 9, "magnetic_order": "none"}, "notes_on_the_results": {"notes": ["The longitudinal e is largest in size along (x, y, z) = (−0.11, 0.00, 0.99), at +0.24 C/m². Of that, +0.87 comes from the electrons with the atoms held, and −0.63 from the atoms' shifts, to which the vibration at 249 cm⁻¹ (70% S and 20% Cu, by kinetic energy) gives −0.51.", "A plate's most nearly longitudinal thickness vibration has a coupling k² of up to 0.3%, with the plate's normal along (x, y, z) = (−0.13, 0.00, 0.99). Along it, the static permittivity with the cell held is 15.8, and the stiffness against stretching is 142 GPa. A shear thickness vibration's k² is up to 0.2%, with the normal along (x, y, z) = (−0.80, 0.00, 0.59).", "In a film that its substrate holds in the plane, the transverse coefficient e₃₁,f, which is the charge on its faces for a stretch in the plane, is up to 0.09 C/m² in size, with the film's normal along (x, y, z) = (0.59, 0.46, 0.67). The harvesting figure e₃₁,f²/ε is up to 0.1 GPa, with the normal along (x, y, z) = (0.61, 0.45, 0.65), where the film's relative permittivity is 13.3.", "In size, the largest longitudinal d is 2.0 pC/N, along (x, y, z) = (−0.22, 0.00, 0.97). The largest voltage coefficient g of a plate with electrodes on its faces, which is d over the free crystal's permittivity, both along its normal, is 14.1 mV m/N, along (x, y, z) = (−0.22, 0.00, 0.98). The largest shear coefficient of any cut is 2.5 pC/N in size, with the field along (x, y, z) = (0.62, 0.00, 0.79), and the shear in the plane normal to the field. The hydrostatic coefficient, which is the polarisation that an equal pressure on all sides gives, is 1.4 pC/N in size.", "The electrons' and the atoms' parts largely cancel, so e and the figures that follow from it are rough."]}, "run_times": {"this_property": ["r²SCAN DFPT Γ-point phonons, permittivity and Born charges with their ground state (12 atoms, 192 k-points, 896-point k-mesh for the field's response in a reduced basis): 17 min on 16 vCPUs (AMD EPYC).", "r²SCAN DFPT permittivity and Born charges with their ground state (12 atoms, 9×9×9 k-mesh, 3,584-point k-mesh for the field's response in a reduced basis): 38 min on 32 vCPUs (Intel Xeon).", "r²SCAN single point with Berry-phase polarisation, 9 runs (12 atoms, 7×7×7 k-mesh): 38 s to 2.6 min each on 16 vCPUs (AMD EPYC), summing to 10 min.", "Together these used 28 vCPU-hours."]}}